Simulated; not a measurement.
{"title": "Hf dissolved in WC", "series": ["Guests in WC, on the W site", "Hf in conducting carbides, on a metal's site"], "method": "Plane-wave PAW DFT in our DFT code, in a neutral periodic cell of the ideal crystal, of fixed size, at 0 K, with no zero-point energy or spin–orbit coupling. The learned potential PET-OMat-S 1.0 proposed starting structures, and gives none of the values. r²SCAN relaxed them with quicker settings: a 2×2×2 k-mesh, a smearing of 0.2 eV, coarser grids, larger cores for a host's late metals, and plane waves that fade out around 390 eV. r²SCAN's energies are single points at those structures, on a 6×6×6 mesh (interpolated from a coarser one) with that cutoff at 390 eV and a search for lower electronic and magnetic states, and are extrapolated from a smearing of 0.1 eV to none. PBEsol, RPBE and optB86b-vdW gave single points on the coarse mesh, with spin only where r²SCAN has moments and with those structures stretched to each one's own lattice, and take r²SCAN's correction for the mesh.", "definitions": "A solution energy is that of putting one guest atom in the crystal, and is positive where that costs energy. The guest comes from hexagonal close-packed Hf. A removed host atom goes to a reservoir at either of two limits. Each is where the host meets that pure element (body-centred cubic W; diamond) or, if that comes first, where the other element's vacancies cost nothing. Each method has its own limits, which are named as in r²SCAN. These are outer bounds, which ignore antisites, the host's other compounds and any that the guest would form. A relaxation volume is by how much the defect would swell the crystal at a fixed shape (which the bulk modulus also assumes), from the cell's pressure. The strain energy is roughly what that swelling would take off the solution energy, and hasn't been taken off. A route's highest saddle includes the making of any vacancy, and so is its activation energy in equilibrium, along its easiest direction. Routes and sites that aren't listed aren't compared, and may be lower.", "known_errors": "These solution energies haven't been checked against measurements. In compounds, activation energies were on average 51% off the measured ones, and 9 of 10 were too high. That misses our mark for the values. In tests, a final mesh 1.6 times as dense moved 9 solution energies by 0.03 eV on average (0.9% of their size, and 0.06 eV at most). Cells of twice the size moved 15 solution energies by 0.05 eV on average (1.4% of their size, and 0.19 eV at most). VASP in our DFT code's place moved 9 solution energies by 0.01 eV on average (0.3% of their size, and 0.03 eV at most).", "doubts": ["Some of these results are doubtful; see the notes after them."], "host": {"name": "WC", "structure": "WC type", "space_group": "P-6m2 (187)", "r²SCAN lattice constants, Å": [2.913, 2.913, 2.836], "r²SCAN bulk modulus, GPa": 404, "supercell": "128 sites, at least 11.34 Å from their images", "formation energy, eV per atom": {"r²SCAN": -0.23, "PBEsol": -0.25, "RPBE": -0.2, "optB86b-vdW": -0.25}, "r²SCAN mean Bader charges, e": {"W": 1.49, "C": -1.49}, "r²SCAN chemical potentials, in eV from the pure elements'": {"W-rich": {"W": 0.0, "C": -0.46}, "C-rich": {"W": -0.46, "C": 0.0}}}, "sites": {"on the W site": {"solution energy, eV": {"against pure W": {"r²SCAN": 0.74, "PBEsol": 0.8, "RPBE": 0.81, "optB86b-vdW": 0.68}, "W-rich": {"r²SCAN": 0.74, "PBEsol": 0.8, "RPBE": 0.81, "optB86b-vdW": 0.68}, "C-rich": {"r²SCAN": 0.28, "PBEsol": 0.31, "RPBE": 0.4, "optB86b-vdW": 0.19}}, "agreement": "r²SCAN, PBEsol, RPBE and optB86b-vdW put its value against pure W from 0.68 to 0.81 eV, a spread of 18% of r²SCAN's value.", "in r²SCAN": {"guest's nearest atoms' distances, Å": {"C": [2.27, 2.27, 2.27, 2.27, 2.27, 2.27], "W": [2.84, 2.84, 2.93, 2.93, 2.93, 2.93, 2.93, 2.93]}, "guest's Bader charge, e": 1.87, "guest's Bader volume, Å³": 10.2, "guest's moment, μB": 0.0, "relaxation volume, Å³": 4.1, "those distances in the perfect crystal, Å": {"C": [2.2, 2.2, 2.2, 2.2, 2.2, 2.2], "W": [2.84, 2.84]}, "guest's distance from the site, Å": 0.0, "largest move of a host atom, Å": 0.07, "strain energy of the fixed cell, eV": 0.02, "atoms around the guest (x y z from it, Å)": "C -1.49 -0.86 1.47; C 0.00 1.73 -1.47; C 0.00 1.73 1.47; C -1.49 -0.87 -1.47; C 1.50 -0.86 -1.47; C 1.50 -0.86 1.47; W 0.00 0.00 2.84; W 0.00 0.00 -2.84; W -1.46 2.54 0.00; W -2.93 0.00 0.00; W -1.47 -2.54 0.00; W 2.93 0.00 0.00; W 1.47 2.54 0.00; W 1.47 -2.54 0.00"}}}, "compared": {"W-rich": {"each route's highest saddle over the guest on its lowest site, eV": {"by W vacancies": {"r²SCAN": 9.78, "PBEsol": 10.2, "RPBE": 9.28, "optB86b-vdW": 9.9}}}, "C-rich": {"each route's highest saddle over the guest on its lowest site, eV": {"by W vacancies": {"r²SCAN": 9.32, "PBEsol": 9.71, "RPBE": 8.87, "optB86b-vdW": 9.41}}}}, "notes_on_the_results": {"doubts": ["In r²SCAN the guest and a vacancy on the W sites still attract by 0.24 eV when 5.05 Å apart. If that comes from the cell's size, that site's solution, binding and activation energies are off by up to as much.", "The route by W vacancies has doubts, which its own record lists."]}, "run_times": ["r²SCAN relaxation of the perfect supercell, in our DFT code (128 atoms): 47 s on 16 vCPUs (AMD EPYC).", "r²SCAN single points at the full cutoff, on the fine mesh with a search for lower electronic states, and on the coarse mesh, in our DFT code (128 atoms): 577 s on 16 vCPUs (AMD EPYC).", "single points in PBEsol, RPBE, optB86b-vdW, in our DFT code (128 atoms): 96 s on 8 vCPUs (AMD EPYC).", "relaxations of a reference crystal or molecule in each functional, in our DFT code, 8 runs (1 to 8 atoms): 4 to 17 s each on 8 vCPUs (AMD EPYC).", "a search for single sites' forms with the learned potential PET-OMat-S 1.0, which only proposes structures (128 atoms): 86 s on 4 vCPUs (AMD EPYC).", "r²SCAN relaxations of one site, in our DFT code (128 atoms): 68 s on 8 vCPUs (AMD EPYC).", "r²SCAN single points at the full cutoff, on the fine mesh with a search for lower electronic states, and on the coarse mesh, in our DFT code (128 atoms): 29 s on one H100.", "single points in PBEsol, RPBE, optB86b-vdW, in our DFT code (128 atoms): 17 s on one H100."]}